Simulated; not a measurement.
{"formula": "CaRhPt2B", "space_group": "P4/mmm", "property": "electric field gradients and quadrupole couplings", "method": {"name": "r²SCAN", "program": "dft", "known_error": "In our tests on 74 crystals, 83 quadrupole couplings of various elements lay typically 10% from the measured ones, and within 25% four times in five, though small ones can be far off."}, "notes": ["The gradients are for atoms at rest. Vzz is the tensor's principal value of largest size. A coupling is the size of eQVzz/h, for the isotope's tabulated quadrupole moment Q (Stone, IAEA, INDC(NDS)-0833, 2021).", "Spin–orbit coupling is left out, which can move the gradients at and beside Pt. In our tests it moved some heavy elements' by next to nothing, and Bi's in Bi₂Se₃ by over half."], "caution": "Some of these results are doubtful; see the notes after them.", "structure": {"cell": {"a": 4.244, "c": 4.199}, "sites": [["Ca", "1a", 0, 0, 0], ["Rh", "1c", 0.5, 0.5, 0], ["Pt", "2e", 0, 0.5, 0.5], ["B", "1d", 0.5, 0.5, 0.5]], "relaxed_in": "r²SCAN", "starting_structure": "a calculated one from the Alexandria database"}, "values": {"sites": {"Ca": {"Vzz_1e21_V_per_m2": -0.06, "asymmetry": 0.0, "isotope": "43Ca", "quadrupole_coupling_size_MHz": 0.056, "highest_NQR_line_MHz": 0.012}, "Rh": {"Vzz_1e21_V_per_m2": 1.44, "asymmetry": 0.0}, "Pt": {"Vzz_1e21_V_per_m2": null}, "B": {"Vzz_1e21_V_per_m2": -0.07, "asymmetry": 0.0, "Vzz_axis": "along c (towards a neighbouring Rh)", "isotope": "11B", "quadrupole_coupling_size_MHz": 0.068, "highest_NQR_line_MHz": 0.034}}}, "ground_state": {"method": "r²SCAN", "program": "dft", "energy_above_hull_meV_per_atom": 90, "magnetic_order": "none"}, "notes_on_the_results": {"notes": ["In 10²¹ V/m², Vzz comes out as −14.2 (asymmetry 0.71) at Pt. That isn't given as a value, since this run lacks the harder PAW data that we use for that element.", "By Löwdin's projections, B's p orbital along the axis of Vzz holds 0.87 electrons, and the two across it 0.91 each on average. These counts move charge from anions to cations, so they compare only between sites with like neighbours, and to about 0.03 electron. In our tests an imbalance of under 0.2 electron followed the gradient poorly.", "At Ca and Rh, a coarser mesh of k-points may change the gradient by up to a quarter, or by 0.04 × 10²¹ V/m² where it is small.", "The remaining notes are on the crystal's structure and ground state.", "Spin–orbit coupling takes the ground state's density of states at the Fermi level from 0.09 to 0.07 per eV per atom."]}, "run_times": {"this_property": ["r²SCAN single point with electric field gradients, 2 runs (5 atoms): 22 s (2,420 k-points) and 38 s (5,096 k-points) on 4 vCPUs (Intel Xeon).", "r²SCAN single point (5 atoms, 1,134 k-points): 22 s on 4 vCPUs (Intel Xeon).", "Together these used 5.5 vCPU-minutes."]}}